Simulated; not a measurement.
{"what": "The least recoil energy that knocks Ti off a surface, as in sputtering and in the ion step of plasma atomic layer etching", "surface": "bare Ti(0001)", "kick": "It's given to the Ti atom, along the outward normal.", "series": "Other records change the material, its ending, the modifier, its coverage, the kicked atoms or the angle.", "method": "Born–Oppenheimer molecular dynamics in plane-wave PAW DFT, with r²SCAN in VASP, a cutoff of 400 eV and no dipole correction. It has a shifted 2×2 mesh, Gaussian smearing of 0.2 eV, whose free energy it follows, and the PAW file Ti_pv.", "search": "The kicked atoms are given one common velocity, and the rest start still, at 0 K. Velocity Verlet moves them on VASP's forces, with no thermostat and a time step that keeps each move under about 0.1 Å. As bonds stretch, the electrons are solved again from spin-polarised starts, and a lower state is taken. A trial near the threshold then goes back to about where that state became the lower. The energy that it still gains is added to the outward motion of the kicked atoms and their ligands. A trial ends once the leading atom has turned back, or has come clear, with whatever it carries, by 2.5 Å more than the covalent radii's sum and at least 4 Å, or by 0.8 Å less once it's over the whole slab and pulled by under 0.2 eV/Å. One that does neither in 1.6 ps or 700 steps, or that nears the slab's next image, counts as not leaving. One that is clear counts as leaving if it has energy to spare. That is its kinetic energy along the normal, less the binding that remains and the numerical drift of the total energy, of which a hot molecule, or one with atoms that weren't kicked, is charged only its rise's share. The binding comes from the slab and the fragment calculated apart, each neutral and as it stands. Kicks are tried until one that takes it off and one that doesn't lie within 6%. That assumes that a stronger kick never does less, which can fail where the atom runs into others or can take them with it. Where that seemed likely, a weaker kick was tried too.", "limits": "This is one site and one direction, and counts only the first flight. What leaves is taken to be neutral, and the electrons stay in their lowest state that was found. Their total spin is free to change, which a real flight may be too quick for, and would then cost more. There are no vibrations, which would spread the threshold, and no spin–orbit coupling, which would lower it for a heavy open-shell atom. It isn't the ion energy at which sputtering begins, since an ion passes on only part of its energy, and that has to be turned outwards.", "check_against_measurements": "Three thresholds in r²SCAN were checked against electron-beam damage. A threshold's largest part is the energy to free an atom, which was checked by 24 elements' cohesive energies, without zero-point or spin–orbit terms. In r²SCAN those are a mean of 0.36 eV (6%) off, and the differences between elements 0.51 eV (25%), of which 94% have the right sign. The three thresholds meet the marks that were set beforehand, but those differences miss theirs, of 20%, so a comparison between elemental solids is rough. Ti's own cohesive energy is 4.67 eV, 3.8% under the measured one (Kittel, 2005).", "slab": "Ti₆₀, over 89 Å². The slab was cut from the bulk crystal, with 5 atomic layers. The lowest 2 are held at the bulk's places. Its lattice is r²SCAN+rVV10's, from our DFT code. Its free atoms were relaxed in r²SCAN in VASP, to a largest force of 0.03 eV/Å. The relaxation was local, and in this one cell, so it can miss a reconstruction of the real face.", "threshold_in_r²SCAN": {"eV": 6.4, "between_eV": [6.235, 6.578], "found": "where the spare energy vanishes, by interpolation", "the_Ti_leaves_just_above_it_as": "Ti", "ratio_to_the_frozen_removal_energy": 1.07}, "doubts": ["Some of these results are doubtful; see the notes after them."], "the_kicked_atoms": {"about": "In r²SCAN, before the kick. Bonds are judged by distance, up to 1.25 times the covalent radii's sum, but none is counted between a compound's cations, and only one for an H on a non-metal. Bader's charges scatter by about 0.1 e between like atoms.", "kicked_mass_Da": 47.9, "depth_of_the_Ti_under_the_highest_atom_Å": 0.0, "bonds_to_the_rest_Å": {"Ti–Ti": [2.78, 2.78, 2.79, 2.92, 2.92, 2.93, 2.93, 2.93, 2.93]}, "Bader_charges_e": {"the_kicked_Ti": -0.14, "mean_of_the_atoms_that_hold_it": {"Ti": -0.04}}, "the_slab's_moment_μB": 30.08}, "frozen_removal_energy": {"about": "The energy to take the kicked atoms far away with every atom frozen, theirs and the slab's, as single points on the r²SCAN structure. The slab and the free atoms are each neutral, and each the lowest that a few starting spins led to. The other methods start from r²SCAN's electronic states, and only rVV10 has long-range dispersion. Nothing relaxes, so it's more than a desorption energy.", "eV": {"r²SCAN": 5.96, "r²SCAN+rVV10": 6.22, "PBEsol": 6.88, "RPBE": 5.67}, "the_methods": "agree that it costs energy", "spread_eV": 1.2, "spread_%_of_r²SCAN's": 20.2, "moments_in_r²SCAN_μB": {"free Ti": 4, "the slab that is left": 28.35}, "note": "That is r²SCAN's lowest state of the free atom, but the real one's has 2 unpaired electrons, by ASE's table. The slab that is left has 10.6 μB in PBEsol and 18.0 μB in RPBE."}, "trials_in_r²SCAN": [{"kick_eV": 6.235, "outcome": "Ti comes clear, but would fall back", "after_fs": 184, "steps_calculated": 56, "highest_rise_Å": 4.54, "kinetic_energy_along_the_normal_eV": 0.15, "binding_that_remains_eV": 0.36, "spare_eV": -0.16, "drift_of_the_total_energy_%_of_the_kick": -0.9}, {"kick_eV": 6.578, "outcome": "Ti leaves", "after_fs": 162, "steps_calculated": 54, "highest_rise_Å": 4.74, "kinetic_energy_along_the_normal_eV": 0.56, "binding_that_remains_eV": 0.32, "spare_eV": 0.17, "drift_of_the_total_energy_%_of_the_kick": 1.1}, {"kick_eV": 8.645, "outcome": "Ti leaves", "after_fs": 105, "steps_calculated": 52, "highest_rise_Å": 4.64, "kinetic_energy_along_the_normal_eV": 2.77, "binding_that_remains_eV": 0.34, "spare_eV": 2.41, "drift_of_the_total_energy_%_of_the_kick": 0.2}], "the_slowest_flight_that_left": {"about": "In r²SCAN, after the kick of 6.578 eV. The rise, the kinetic energy and the pull are along the normal, for the centre of mass of the kicked atoms with any ligands that hung on them, less any that have broken away. Their moment is that within the PAW spheres, which hold only part of it.", "columns": ["fs", "rise_Å", "kinetic_energy_eV", "the_cell's_potential_energy_eV", "pull_back_eV_per_Å", "moment_μB"], "rows": [[10.08, 0.51, 6.11, 0.47, 1.53, 1.47], [21.3, 1.05, 5.29, 1.25, 1.43, 1.6], [33.41, 1.59, 4.4, 2.06, 1.86, 1.79], [44.53, 2.03, 3.58, 2.85, 1.88, 1.88], [59.68, 2.56, 2.64, 3.75, 1.58, 2.06], [74.29, 3.01, 1.96, 4.43, 1.51, 2.16], [95.26, 3.54, 1.31, 5.12, 0.94, 2.26], [121.14, 4.07, 0.82, 5.59, 0.66, 2.31], [151.94, 4.58, 0.6, 5.82, 0.3, 2.44]], "hardest_pull_eV_per_Å": 1.95, "at_a_rise_of_Å": 2.21, "as_Ti_comes_clear": {"angle_from_the_normal_deg": 1, "kinetic_energy_of_its_sideways_motion_eV": 0.0, "kinetic_energy_of_the_slab_eV": 0.24, "largest_move_of_an_atom_of_the_slab_Å": 0.18}}, "least_energy_of_a_particle_that_could_give_the_kick": {"about": "By the kinematics of one elastic head-on collision, from the r²SCAN threshold. They hold only for one direct hit from behind the atom, as by an electron that has crossed a thin foil, and aren't thresholds for a plasma's ions.", "an_ion_eV": {"He": 22.5, "Ne": 7.67, "Ar": 6.45, "Kr": 6.91, "Xe": 8.17}, "an_electron_keV": 124.0}, "tests_of_the_method": {"The frozen removal energy in r²SCAN on a shifted 4×4 mesh": {"eV": 5.96, "difference_eV": -0.01, "difference_%": -0.1}}, "structure": {"about": "In Å, with atoms counted from 0.", "cell": [[10.141, 0.0, 0.0], [-5.071, 8.783, 0.0], [0.0, 0.0, 23.3]], "symbols": ["Ti", "Ti", "Ti", "Ti", "Ti", "Ti", "Ti", "Ti", "Ti", "Ti", "Ti", "Ti", "Ti", "Ti", "Ti", "Ti", "Ti", "Ti", "Ti", "Ti", "Ti", "Ti", "Ti", "Ti", "Ti", "Ti", "Ti", "Ti", "Ti", "Ti", "Ti", "Ti", "Ti", "Ti", "Ti", "Ti", "Ti", "Ti", "Ti", "Ti", "Ti", "Ti", "Ti", "Ti", "Ti", "Ti", "Ti", "Ti", "Ti", "Ti", "Ti", "Ti", "Ti", "Ti", "Ti", "Ti", "Ti", "Ti", "Ti", "Ti"], "positions": [[-1.69, 5.855, 2.0], [3.38, 0.0, 2.0], [0.845, 1.464, 2.0], [0.845, 4.391, 2.0], [0.845, 7.319, 2.0], [3.38, 2.928, 2.0], [3.38, 5.855, 2.0], [8.451, 0.0, 2.0], [5.916, 1.464, 2.0], [5.916, 4.391, 2.0], [-4.226, 7.319, 2.0], [-1.69, 2.928, 2.0], [-0.845, 4.391, 4.313], [-0.845, 7.319, 4.313], [1.69, 0.0, 4.313], [1.69, 2.928, 4.313], [1.69, 5.855, 4.313], [4.226, 1.464, 4.313], [4.226, 4.391, 4.313], [4.226, 7.319, 4.313], [6.761, 0.0, 4.313], [6.761, 2.928, 4.313], [-3.38, 5.855, 4.313], [-0.845, 1.464, 4.313], [-1.691, 5.855, 6.67], [3.376, -0.002, 6.669], [0.845, 1.463, 6.67], [0.84, 4.389, 6.669], [0.846, 7.314, 6.669], [3.381, 2.922, 6.669], [3.38, 5.855, 6.669], [8.446, -0.002, 6.669], [5.916, 1.463, 6.67], [5.911, 4.389, 6.669], [-4.225, 7.314, 6.669], [-1.69, 2.923, 6.669], [-0.84, 4.395, 9.069], [-0.842, 7.324, 9.067], [1.695, 0.004, 9.069], [1.694, 2.933, 9.067], [1.692, 5.861, 9.068], [4.227, 1.47, 9.069], [4.23, 4.396, 9.068], [4.228, 7.324, 9.067], [6.766, 0.004, 9.069], [6.764, 2.933, 9.067], [-3.38, 5.862, 9.069], [-0.844, 1.47, 9.069], [-1.693, 5.851, 11.276], [3.382, -0.002, 11.277], [0.844, 1.461, 11.276], [0.847, 4.389, 11.277], [0.843, 7.319, 11.277], [3.378, 2.928, 11.277], [3.378, 5.852, 11.276], [8.453, -0.002, 11.277], [5.913, 1.46, 11.276], [5.917, 4.389, 11.277], [-4.228, 7.319, 11.277], [-1.693, 2.927, 11.277]], "held_atoms": [0, 1, 2, 3, 4, 5, 6, 7, 8, 9, 10, 11, 12, 13, 14, 15, 16, 17, 18, 19, 20, 21, 22, 23], "kicked_atoms": [48], "direction_of_the_kick": [0, 0, 1], "moves_of_over_0.2_Å_by_the_end_of_the_trial_at_6.578_eV": {"Ti 48": [-0.02, 0.01, 4.74]}}, "notes_on_the_results": {"doubts": ["r²SCAN gives this metal's slab magnetic moments, which the real one probably lacks."]}, "run_times": ["r²SCAN relaxation in VASP, 2 runs (60 atoms): 5,983 to 9,814 s each on 32 vCPUs (AMD EPYC).", "single point in VASP (r²SCAN), 7 runs (59 to 60 atoms): 2,227 to 8,257 s each on 32 vCPUs (AMD EPYC, Intel Xeon).", "single points of a free atom or molecule in VASP, in several spin states (r²SCAN) (1 atoms): 1,972 s on 16 vCPUs (AMD EPYC).", "a leg of a r²SCAN trajectory in VASP, 15 runs (60 atoms): 3,680 to 15,211 s each on 32 vCPUs (AMD EPYC, Intel Xeon).", "single points in VASP (r²SCAN, r²SCAN+rVV10, PBEsol, RPBE), 2 runs (59 to 60 atoms): 4,557 to 4,769 s each on 32 vCPUs (AMD EPYC).", "single points of a free atom or molecule in VASP, in several spin states (r²SCAN, r²SCAN+rVV10, PBEsol, RPBE) (1 atoms): 1,097 s on 16 vCPUs (AMD EPYC).", "r²SCAN single point in VASP, with Bader's charges by critic2 (60 atoms): 3,328 s on 32 vCPUs (AMD EPYC)."]}